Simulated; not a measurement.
{"formula": "Fe2Pd8Ge", "space_group": "C2/m", "property": "electric field gradients and quadrupole couplings", "method": {"name": "r²SCAN", "program": "our DFT code", "known_error": "In our tests on 74 crystals, none a known magnet or with a U, 83 quadrupole couplings lay typically 10% from the measured ones, but small ones can be far off, and in four salts with nearly degenerate d orbitals Fe's Mössbauer splittings were mostly 1.6 to 3 times too large."}, "notes": ["The gradients are for atoms at rest. Vzz is the tensor's principal value of largest size. A coupling is the size of eQVzz/h, for the isotope's tabulated quadrupole moment Q (Stone, IAEA, INDC(NDS)-0833, 2021). A site's number counts its element's sites in the structure's order.", "The gradients are those of the magnetic state, whose order, uneven filling of the orbitals or slight distortion can give a site a gradient or an asymmetry that the structure's symmetry forbids. Where it makes a site's atoms differ, the largest is given. An NQR line leaves out the hyperfine field of that order, which would split it.", "The remaining notes are on the crystal's structure and ground state.", "r²SCAN puts the magnetic metals Cr, Fe and Co too low in energy beside many of their compounds, so one that has been made can seem unstable, most of all where that element is among its competing phases.", "r²SCAN can give a metal moments that are too large, or that the real one lacks, and can choose the wrong order."], "caution": "Some of these results are doubtful; see the notes after them.", "values": {"sites": {"Fe": {"Vzz_1e21_V_per_m2": -1.89, "asymmetry": 0.06}, "Pd1": {"Vzz_1e21_V_per_m2": 1.82, "asymmetry": 0.42, "isotope": "105Pd", "quadrupole_coupling_size_MHz": 29.0, "highest_NQR_line_MHz": 8.43}, "Pd2": {"Vzz_1e21_V_per_m2": -1.71, "asymmetry": 0.82, "isotope": "105Pd", "quadrupole_coupling_size_MHz": 27.3, "highest_NQR_line_MHz": 7.42}, "Pd3": {"Vzz_1e21_V_per_m2": -4.47, "asymmetry": 0.92, "isotope": "105Pd", "quadrupole_coupling_size_MHz": 71.3, "highest_NQR_line_MHz": 19.1}, "Pd4": {"Vzz_1e21_V_per_m2": -4.35, "asymmetry": 0.89, "isotope": "105Pd", "quadrupole_coupling_size_MHz": 69.4, "highest_NQR_line_MHz": 18.7}, "Ge": {"Vzz_1e21_V_per_m2": -5.8, "asymmetry": 0.67, "Vzz_axis": "at 22° to its shortest bond (to Pd)", "isotope": "73Ge", "quadrupole_coupling_size_MHz": 27.5, "highest_NQR_line_MHz": 4.41}}}, "structure": {"cell": {"a": 13.766, "b": 4.017, "c": 5.966, "beta": 103.72}, "sites": [["Fe", "4i", 0.2819, 0, 0.346], ["Pd", "4i", 0.0973, 0, 0.4622], ["Pd", "4i", 0.175, 0, 0.9273], ["Pd", "4i", 0.3424, 0, 0.7778], ["Pd", "4i", 0.4608, 0, 0.248], ["Ge", "2a", 0, 0, 0]], "relaxed_in": "r²SCAN", "starting_structure": "a calculated one from the Alexandria database"}, "ground_state": {"method": "r²SCAN", "program": "our DFT code", "energy_above_hull_meV_per_atom": 44, "magnetic_order": "ferromagnetic"}, "notes_on_the_results": {"notes": ["By Löwdin's projections, Ge's p orbital along the axis of Vzz holds 0.97 electrons, and the two across it 0.91 each on average. These counts move charge from anions to cations, so they compare only between sites with like neighbours, and to about 0.03 electron. In our tests an imbalance of under 0.2 electron followed the gradient poorly.", "The gradient at Pd1, Pd2, Pd3 and Pd4 is what is left of large parts that cancel. In our repeats of gradients over 0.3 × 10²¹ V/m² that passed our other checks, our DFT code's and VASP's sizes differed by over a quarter at 3 of 36 sites of Pd and 12 of 55 of Pt.", "At Fe, Pd1, Pd2, Pd3 and Pd4, a coarser mesh of k-points may change the gradient by up to a quarter, or by 0.04 × 10²¹ V/m² where it is small.", "Where the asymmetry is near 1, Vzz's sign and axis say little."]}, "run_times": {"this_property": ["Our DFT code, r²SCAN single point with electric field gradients, 2 runs (11 atoms, spin-polarised): 95 s (588 k-points) and 2.4 min (1,280 k-points) on 16 vCPUs (Intel Xeon).", "Our DFT code, r²SCAN single point (11 atoms, 640 k-points, spin-polarised): 68 s on 16 vCPUs (AMD EPYC).", "Together these used 82 vCPU-minutes."]}}